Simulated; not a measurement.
{"formula": "C8H6O4", "space_group": "P-1", "property": "spin–orbit splittings at the band edges", "method": {"name": "r²SCAN with spin–orbit coupling", "program": "dft", "known_error": "In our tests on 11 semiconductors with no atom heavier than tellurium, r²SCAN's split-off energies were typically 5% under the measured ones (in Carrier and Wei, arXiv:cond-mat/0403409), while its gaps are usually too narrow, and its spin splittings have had only one test against measurement (Sakano et al., arXiv:1205.3005)."}, "notes": ["The bands, and so the gap, were made self-consistent with spin–orbit coupling, with no atom moved.", "The crystal has an inversion, which with time reversal keeps every level twofold, so no band's spins are split.", "Coordinates of k are in the reciprocal axes of the conventional cell.", "The remaining notes are on the crystal's structure and ground state.", "In a crystal of molecules, the gap in r²SCAN+rVV10 was typically 35 to 45% narrower than by G₀W₀ in our tests."], "caution": "The crystal's structure or ground state is in some doubt; see the notes after the results.", "values": {"r²SCAN_gap_without_the_coupling_eV": 2.82, "r²SCAN_gap_with_the_coupling_eV": 2.82, "valence_top_at": "zone-boundary point k = (−0.5, 0.5, 0.5)", "conduction_bottom_at": "near k = (−0.45, 0.18, 0.15)", "valence_spin_splitting_meV": 0, "valence_spin_splitting_coefficient_α_eV_Å": 0, "conduction_spin_splitting_meV": 0, "conduction_spin_splitting_coefficient_α_eV_Å": 0}, "structure": {"cell": {"a": 6.627, "b": 7.06, "c": 7.977, "alpha": 91.37, "beta": 104.56, "gamma": 113.79}, "sites": [["C", "2i", 0.0639, 0.2785, 0.0817], ["C", "2i", 0.1738, 0.3831, 0.3697], ["C", "2i", 0.1811, 0.1907, 0.3441], ["C", "2i", 0.2427, 0.4936, 0.534], ["C", "2i", 0.2573, 0.0992, 0.4802], ["C", "2i", 0.3212, 0.4037, 0.6745], ["C", "2i", 0.3287, 0.2103, 0.6495], ["C", "2i", 0.4098, 0.1238, 0.8033], ["H", "2i", 0.1096, 0.783, 1.0071], ["H", "2i", 0.1954, 0.3468, 0.014], ["H", "2i", 0.2391, 0.6438, 0.554], ["H", "2i", 0.261, 0.9489, 0.4592], ["H", "2i", 0.3795, 0.4854, 0.8062], ["H", "2i", 0.4522, 0.8827, 0.8828], ["O", "2i", 0.0896, 0.436, 0.2141], ["O", "2i", 0.0986, 0.1147, 0.1703], ["O", "2i", 0.3987, 0.9355, 0.7701], ["O", "2i", 0.4835, 0.2196, 0.954]], "relaxed_in": "r²SCAN+rVV10", "starting_structure": "a measured one from the Crystallography Open Database"}, "ground_state": {"method": "r²SCAN+rVV10", "program": "dft", "energy_above_hull_meV_per_atom": 240, "magnetic_order": "none"}, "notes_on_the_results": {"notes": ["Without the coupling, neither edge is a threefold level that lies clear of the other bands, so no split-off energy is given.", "The remaining notes are on the crystal's structure and ground state.", "Its volume ends 8% smaller and its cell's a ends 6% shorter than in the measured structure from which it began. The calculation leaves out thermal and zero-point expansion."]}, "run_times": {"this_property": ["r²SCAN single point, 2 runs (36 atoms): 6 s (36 k-points) and 13 s (120 k-points) on 16 vCPUs (Intel Xeon).", "r²SCAN single point with band energies, 3 runs (36 atoms, 36 k-points): from 9 s (bands at 15 k-points) to 20 s (bands at 76 k-points) on 16 vCPUs (Intel Xeon), summing to 42 s.", "r²SCAN+SOC single point with band energies (36 atoms, 36 k-points, with a search for the band edges over many further k-points): 19 s on 16 vCPUs (Intel Xeon).", "Together these used 21 vCPU-minutes."]}}